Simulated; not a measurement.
{"formula": "Mg4AgZn2", "space_group": "R-3m", "property": "electric field gradients and quadrupole couplings", "method": {"name": "r²SCAN", "program": "dft", "known_error": "In our tests on 74 crystals, 83 quadrupole couplings of various elements lay typically 10% from the measured ones, and within 25% four times in five, though small ones can be far off."}, "notes": ["The gradients are for atoms at rest. Vzz is the tensor's principal value of largest size. A coupling is the size of eQVzz/h, for the isotope's tabulated quadrupole moment Q (Stone, IAEA, INDC(NDS)-0833, 2021). A site's number counts its element's sites in the structure's order."], "caution": "Some of these results are doubtful; see the notes after them.", "values": {"sites": {"Mg1": {"Vzz_1e21_V_per_m2": -0.97, "asymmetry": 0.0, "isotope": "25Mg", "quadrupole_coupling_size_MHz": 4.69, "highest_NQR_line_MHz": 1.41}, "Mg2": {"Vzz_1e21_V_per_m2": 0.95, "asymmetry": 0.0, "isotope": "25Mg", "quadrupole_coupling_size_MHz": 4.6, "highest_NQR_line_MHz": 1.38}, "Ag": {"Vzz_1e21_V_per_m2": 0.52, "asymmetry": 0.0}, "Zn": {"Vzz_1e21_V_per_m2": -0.29, "asymmetry": 0.0, "Vzz_axis": "along c (towards a neighbouring Mg)", "isotope": "67Zn", "quadrupole_coupling_size_MHz": 0.854, "highest_NQR_line_MHz": 0.256}}}, "structure": {"cell": {"a": 4.603, "c": 22.208}, "sites": [["Mg", "6c", 0, 0, 0.1281], ["Mg", "6c", 0, 0, 0.3792], ["Ag", "3a", 0, 0, 0], ["Zn", "6c", 0, 0, 0.2523]], "relaxed_in": "r²SCAN", "starting_structure": "a calculated one from the Alexandria database"}, "ground_state": {"method": "r²SCAN", "program": "dft", "energy_above_hull_meV_per_atom": 75, "magnetic_order": "none"}, "notes_on_the_results": {"notes": ["At Zn, a coarser mesh of k-points changes the gradient by 8%.", "At Mg1, Mg2 and Ag, a coarser mesh of k-points may change the gradient by up to a quarter, or by 0.04 × 10²¹ V/m² where it is small."]}, "run_times": {"this_property": ["r²SCAN single point with electric field gradients (7 atoms, 2,916 k-points): 11 s on 16 vCPUs (AMD EPYC).", "r²SCAN single point with electric field gradients (7 atoms, 1,372 k-points): 20 s on 4 vCPUs (AMD EPYC).", "Together these used 4.3 vCPU-minutes."]}}